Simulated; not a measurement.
{"formula": "ZnSiSb2", "space_group": "I-42d", "property": "surface energy and band edges", "of": {"face": "(0 0 1)", "terminations": ["2 Sb, with ZnSi at 1.49 Å beneath it as cut", "ZnSi, with 2 Sb at 1.49 Å beneath it as cut"]}, "method": {"name": "r²SCAN+rVV10 on a slab", "program": "dft"}, "notes": ["The cut breaks 5.5 Si–Sb (2.59 Å) and 5.5 Zn–Sb (2.62 Å) bonds per nm², for the two new faces together.", "The slab's two sides differ, so its energy and stress are their means, and any pair of numbers is in the order of the terminations.", "The slab is bare and stoichiometric. A learned potential (PET-OMat) chose its cut.", "The values leave out spin–orbit coupling.", "The remaining notes are on the crystal's structure and ground state.", "Without spin–orbit coupling, a narrow gap in r²SCAN+rVV10 of a compound of Sb, Te, Hg or Tl can be too wide as well as too narrow.", "With spin–orbit coupling a gap in r²SCAN+rVV10 is usually too narrow, so it needn't be nearer the real one than the gap without."], "caution": "Some of these results are doubtful; see the notes after them.", "values": {"mean_surface_energy_J_per_m2": null, "ionisation_energy_eV": null, "electron_affinity_eV": null}, "structure": {"cell": {"a": 6.038, "c": 11.898}, "sites": [["Zn", "4a", 0, 0, 0], ["Si", "4b", 0, 0, 0.5], ["Sb", "8d", 0.2541, 0.25, 0.125]], "relaxed_in": "r²SCAN+rVV10", "starting_structure": "a calculated one from the Alexandria database", "slab": {"atoms": 64, "thickness_A": 23.8, "surface_cell": {"a": 8.54, "b": 8.54, "gamma": 90.0}}}, "ground_state": {"method": "r²SCAN+rVV10", "program": "dft", "energy_above_hull_meV_per_atom": 40, "magnetic_order": "none"}, "notes_on_the_results": {"notes": ["As cut, the slab has an electric field inside, from a polar cut or from charge that passes between its sides, and it wasn't relaxed. Another termination of this face needn't have one. Such a field tilts a slab's levels, and makes its energy depend on its thickness. So its figures are unreliable, and none is given as a value."], "on_the_method": {"known_error": "None applies, since it gives no value."}}, "run_times": {"this_property": ["The learned potential PET-OMat, first guess at the structure, which DFT may not use (8 atoms): 9 s on 4 vCPUs (AMD EPYC).", "The learned potential PET-OMat, screening and relaxations of candidate slabs, 3 runs (at most 128 atoms): from 27 s (1 face) to 4.8 min (13 faces) on 16 vCPUs (AMD EPYC), summing to 6.3 min.", "r²SCAN+rVV10 relaxation in a fixed cell, 6 runs (cell with vacuum): from 34 s (24 atoms, 16 k-points, 5 steps) to 1.8 min (64 atoms, 8 k-points, 8 steps) on 16 vCPUs (AMD EPYC), summing to 7.5 min.", "r²SCAN+rVV10 single point, 13 runs: from 13 s (16 atoms, 96 k-points) to 2.6 min (64 atoms, 49 k-points, cell with vacuum) on 16 vCPUs (AMD EPYC), summing to 9.6 min.", "r²SCAN+rVV10 single point (24 atoms, 9 k-points, cell with vacuum): 33 s on 4 vCPUs (AMD EPYC).", "r²SCAN+rVV10 single point, 2 runs: 7 s (8 atoms, 128 k-points) and 38 s (16 atoms, 105 k-points) on 4 vCPUs (Intel Xeon 6975P-C).", "r²SCAN+rVV10 single point with band energies, 3 runs (cell with vacuum): from 60 s (40 atoms, 16 k-points, bands at 20 k-points) to 2.6 min (64 atoms, 15 k-points, bands at 14 k-points) on 16 vCPUs (AMD EPYC), summing to 5.7 min.", "r²SCAN+rVV10 single point with band energies, 2 runs (8 atoms, bands at 1 k-point): 11 s (75 k-points) and 13 s (5×5×5 k-mesh) on 4 vCPUs (AMD EPYC).", "HSE06 single point with band energies (8 atoms, 75 k-points, bands at 5 k-points): 28 s on 16 vCPUs (AMD EPYC).", "HSE06 single point, 3 runs (cell with vacuum): from 75 s (24 atoms, 9 k-points) to 3.6 min (48 atoms, 6 k-points) on 16 vCPUs (AMD EPYC), summing to 8.4 min.", "Together these used 10 vCPU-hours.", "These runs were for 4 cuts of its faces together."]}}